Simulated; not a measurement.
{"material": "amorphous Sn₄₆Zn₂₂In₁₆W₁₆ oxide", "family": "amorphous oxide semiconductors", "design": {"base": "Sn", "second": "W", "second_percent": 16, "third": "Zn", "third_percent": 22, "fourth": "In", "fourth_percent": 16}, "nominal_atomic_percent": {"In": 5.59, "O": 65.03, "Sn": 16.08, "W": 5.59, "Zn": 7.69}, "method": "One cell of this glass, which learned potentials quenched from the melt and DFT then relaxed. One cell's values scatter about the glass's. Springs kept the hot anions from pairing. So fast a quench leaves more disorder than a real glass has, and the composition may really crystallise or unmix. VASP then calculated the cells in r²SCAN+rVV10 at one k-point, without spin. A cell counts as relaxed if no force is over 0.15 eV/Å. A learned potential proposes how the ions follow a strain or a field, and directions in which it slides are pinned. That can leave one cell's modulus a fifth too high. The moduli are Voigt's averages, an upper bound. Neighbours are counted within 1.32 times the cation's usual distance to its three nearest anions, and their means are over the cations. The mean bond length averages each kind of bond's median. The formation energy is from the elements' crystals and molecules, whose runs had their own cutoff and k-meshes, with no correction. The electrons' responses are plain r²SCAN's. ε∞ is from our DFT code, by perturbation theory on a 3×3×3 mesh, with the cells as VASP had relaxed them. The ions' part of κ is VASP's, with Born charges from a finite field at one k-point. The spectrum is VASP's, of independent electrons on a 3×3×3 mesh, with the empty bands raised by HSE06's shift. Tauc's line is fitted where α is 30,000 to 200,000 per cm, and no gap is given where it ends well below the cells' lowest transitions. The index is at 633 nm, from our DFT code's ε∞, with that spectrum's dispersion.", "check_against_measurements": {"summary": "Against measurements on dense films and bulk glasses of oxides and oxynitrides, this method's mean error, and its root-mean-square error in a change, were: density 1% low and 5% (45 cases); Young's modulus 18% low and 21% (29 cases); index 1% high and 3% (34 cases); dielectric constant κ 3% low and 37% (76 cases); Tauc gap 13% low and 23% (31 cases, and 1 with no value). Over amorphous materials of all sorts, they were 1% high and 2% for 50 bond lengths, and 1% high and 13% for 53 coordination numbers. No formation energy or thermal conductivity was compared. Those cases had ε∞ from VASP's finite field at one k-point, so the index and κ with our DFT code's ε∞ haven't been compared with measurements.", "properties": {"density": {"bar": "met", "least_change_taken_as_resolved": "12%"}, "Young's modulus": {"bar": "missed, with an error in a change of 21% (23% among films), against a bar of 11% and 64% for predicting no change", "least_change_taken_as_resolved": "26%"}, "refractive index": {"bar": "missed, with an error in a change of 4.1% among films, against a bar of 3.5% and 19% for predicting no change", "least_change_taken_as_resolved": "7%"}, "dielectric constant κ": {"bar": "missed, with an error in a change of 37% (45% among films), against a bar of 15% and 90% for predicting no change", "least_change_taken_as_resolved": "57%"}, "mean bond length": {"bar": "missed, with an error in a change of 2.7% among films, against a bar of 2% and 22% for predicting no change", "least_change_taken_as_resolved": "4%"}, "mean coordination number": {"bar": "missed, with an error in a change of 13% (15% among films), against a bar of 10% and 69% for predicting no change", "least_change_taken_as_resolved": "17%"}}}, "atoms_in_the_cell": {"In": 6, "O": 67, "Sn": 16, "W": 6, "Zn": 8}, "density_g_per_cm3": 6.533, "youngs_modulus_gpa": 109.64, "mean_coordination": 5.444, "mean_bond_length_angstrom": 2.038, "formation_energy_ev_per_atom": -1.837, "static_dielectric_constant": 13.111, "refractive_index": 2.081, "tauc_gap_ev": 3.142, "bulk_modulus_gpa": 96.28, "shear_modulus_gpa": 41.841, "electronic_dielectric_constant": 4.142, "hse06_gap_between_levels_at_gamma_ev": 2.954, "failures": [], "structure_from_the_learned_potential": {"cubic_cell_side_angstrom": 11.09, "positions_angstrom": {"In": [[10.245, 0.217, 0.696], [2.838, 6.516, 0.387], [7.92, 6.75, 4.034], [2.253, 3.442, 3.883], [3.394, 10.122, 7.005], [8.407, 0.498, 6.753]], "O": [[6.001, 0.228, 9.658], [3.744, 1.198, 0.066], [9.778, 3.956, 3.35], [9.547, 1.079, 2.562], [9.259, 7.864, 0.114], [10.215, 10.551, 6.441], [9.22, 7.236, 8.287], [10.58, 9.922, 9.754], [8.441, 1.728, 8.516], [2.58, 1.258, 8.877], [2.468, 9.13, 0.816], [4.079, 3.037, 7.848], [5.894, 2.799, 10.003], [8.041, 9.915, 8.013], [7.627, 9.404, 2.605], [5.133, 5.315, 9.196], [1.049, 0.93, 0.303], [9.345, 2.053, 10.97], [8.849, 8.753, 5.04], [6.644, 1.039, 1.098], [1.144, 5.306, 4.196], [3.53, 7.552, 9.72], [2.193, 9.809, 8.921], [2.136, 10.678, 2.989], [6.566, 8.853, 10.397], [10.957, 9.463, 1.643], [1.603, 3.614, 6.068], [4.647, 5.777, 6.234], [0.478, 9.125, 4.248], [0.59, 1.911, 4.202], [0.792, 3.457, 10.116], [6.988, 4.866, 3.699], [7.559, 6.653, 1.767], [9.995, 4.654, 6.648], [8.403, 10.616, 10.99], [6.185, 7.821, 4.452], [1.107, 3.888, 2.012], [4.977, 6.37, 0.515], [7.363, 4.492, 7.91], [6.854, 0.065, 5.42], [3.235, 4.307, 0.108], [5.847, 3.312, 5.68], [9.654, 4.665, 9.173], [4.052, 4.593, 3.908], [9.79, 6.926, 3.156], [10.717, 7.009, 5.777], [1.048, 7.016, 10.147], [4.869, 0.404, 7.42], [7.383, 4.376, 0.356], [3.004, 2.143, 2.34], [1.719, 0.133, 6.495], [0.443, 8.729, 7.372], [1.218, 6.97, 1.719], [7.925, 6.262, 6.084], [5.109, 10.453, 2.449], [0.147, 1.607, 7.97], [2.951, 8.091, 3.413], [7.479, 6.481, 9.9], [5.604, 1.873, 3.708], [1.414, 5.844, 7.896], [5.639, 8.183, 7.846], [3.008, 8.089, 6.753], [3.279, 1.798, 5.31], [10.017, 5.378, 0.732], [9.0, 1.956, 5.279], [4.608, 9.596, 5.337], [5.391, 3.459, 1.872]], "Sn": [[4.826, 1.313, 1.876], [1.966, 7.718, 8.443], [8.595, 8.993, 9.672], [5.424, 4.431, 7.394], [0.424, 10.657, 8.1], [5.517, 7.261, 9.734], [4.889, 7.676, 6.009], [2.274, 2.138, 7.13], [10.151, 2.71, 9.267], [7.487, 1.387, 10.405], [11.081, 5.513, 2.513], [6.242, 9.836, 4.017], [1.986, 2.727, 0.575], [4.534, 1.517, 9.219], [5.305, 4.403, 0.03], [0.712, 5.373, 6.125]], "W": [[8.733, 5.644, 7.554], [8.299, 5.924, 0.365], [5.612, 3.773, 3.798], [9.957, 2.246, 3.824], [10.511, 8.789, 5.627], [1.798, 9.002, 2.516]], "Zn": [[0.371, 5.291, 9.664], [2.022, 0.519, 4.562], [6.138, 10.029, 8.233], [5.269, 1.339, 5.662], [2.413, 10.761, 10.738], [9.281, 8.577, 2.175], [0.097, 8.286, 0.071], [6.688, 10.046, 0.982]]}}, "structure_relaxed_by_dft": {"cubic_cell_side_angstrom": 11.035, "positions_angstrom": {"In": [[10.153, 0.248, 0.748], [2.872, 6.577, 0.409], [7.91, 6.71, 4.092], [2.259, 3.484, 3.91], [3.378, 10.062, 6.924], [8.37, 0.51, 6.707]], "O": [[5.906, 0.162, 9.676], [3.682, 1.215, 0.083], [9.753, 4.011, 3.471], [9.438, 1.143, 2.584], [9.293, 7.729, 11.025], [10.177, 10.497, 6.37], [9.26, 7.365, 8.213], [10.557, 9.891, 9.673], [8.354, 1.758, 8.475], [2.507, 1.22, 8.847], [2.453, 9.025, 0.814], [3.999, 3.017, 7.84], [5.822, 2.753, 9.933], [7.984, 9.923, 7.957], [7.578, 9.319, 2.528], [5.054, 5.266, 9.138], [1.026, 0.933, 0.364], [9.28, 2.061, 10.92], [8.753, 8.729, 5.021], [6.619, 1.017, 1.095], [1.153, 5.343, 4.256], [3.562, 7.56, 9.649], [2.198, 9.75, 8.86], [2.066, 10.588, 2.971], [6.604, 8.727, 10.308], [10.87, 9.427, 1.611], [1.494, 3.581, 6.063], [4.607, 5.729, 6.207], [0.486, 8.946, 4.195], [0.597, 1.898, 4.19], [0.777, 3.439, 10.052], [6.99, 4.851, 3.682], [7.63, 6.539, 1.567], [9.914, 4.635, 6.962], [8.37, 10.546, 10.895], [6.145, 7.748, 4.379], [1.092, 3.859, 2.064], [5.006, 6.357, 0.495], [7.3, 4.371, 7.858], [6.846, 0.063, 5.345], [3.198, 4.316, 0.152], [5.812, 3.284, 5.64], [9.513, 4.768, 9.389], [4.06, 4.622, 3.855], [9.722, 6.905, 3.16], [10.549, 6.927, 5.765], [1.098, 7.004, 10.134], [4.844, 0.404, 7.387], [7.354, 4.319, 0.198], [2.99, 2.12, 2.388], [1.723, 0.162, 6.424], [0.468, 8.684, 7.287], [1.236, 6.943, 1.793], [7.858, 6.264, 6.176], [5.053, 10.375, 2.413], [0.095, 1.624, 7.927], [3.028, 8.053, 3.431], [7.511, 6.366, 9.551], [5.614, 1.858, 3.673], [1.416, 5.81, 7.887], [5.62, 8.124, 7.736], [2.978, 8.029, 6.668], [3.29, 1.87, 5.297], [10.025, 5.266, 0.807], [8.968, 2.007, 5.336], [4.592, 9.565, 5.265], [5.388, 3.438, 1.844]], "Sn": [[4.802, 1.295, 1.869], [1.984, 7.681, 8.39], [8.607, 8.94, 9.557], [5.378, 4.37, 7.353], [0.44, 10.625, 8.021], [5.526, 7.19, 9.614], [4.835, 7.618, 5.911], [2.232, 2.132, 7.104], [10.047, 2.766, 9.213], [7.426, 1.375, 10.343], [0.001, 5.502, 2.572], [6.232, 9.773, 3.955], [1.964, 2.72, 0.614], [4.465, 1.469, 9.183], [5.266, 4.377, 0.02], [0.601, 5.324, 6.169]], "W": [[8.574, 5.711, 7.726], [8.39, 5.799, 0.182], [5.605, 3.759, 3.767], [9.912, 2.273, 3.864], [10.43, 8.716, 5.592], [1.792, 8.881, 2.552]], "Zn": [[0.42, 5.284, 9.666], [2.123, 0.59, 4.461], [6.086, 9.959, 8.201], [5.266, 1.305, 5.615], [2.358, 10.685, 10.714], [9.198, 8.444, 2.032], [0.156, 8.369, 11.033], [6.626, 9.961, 0.912]]}}, "run_times": ["r²SCAN response to a field in our DFT code, 4 runs (98 to 103 atoms): 32 to 38 s each on one H100."]}